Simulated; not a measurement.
{"formula": "Nb4SnC2Se", "space_group": "P-6m2", "property": "Bader charges", "method": {"name": "r²SCAN, with Bader's analysis of the density", "program": "our DFT code", "known_error": "In our tests on over 100 crystals, our DFT code's and VASP's mean charges of an element differed by 0.01 e in the median, and by about 0.3 e at most, in perchlorates, where our DFT code's match a calculation with all the electrons."}, "notes": ["Sites are numbered by element in the order of the structure's list, and are given only where an element's atoms differ by 0.05 e or more.", "A Bader charge is not an oxidation state: in a salt it's usually smaller, and in an alloy it also counts how the atoms share the space.", "Our own script averages the atoms' charges, and gives any maximum of the density on a bond between two like atoms of a non-metal or metalloid to those atoms.", "Electrons between the atoms, as in an electride, count as an atom's unless the density has a maximum there.", "The values leave out spin–orbit coupling."], "structure": {"cell": {"a": 3.324, "c": 12.849}, "sites": [["Nb", "2g", 0, 0, 0.3499], ["Nb", "2h", "1/3", "2/3", 0.1795], ["Sn", "1a", 0, 0, 0], ["C", "2i", "2/3", "1/3", 0.264], ["Se", "1d", "1/3", "2/3", 0.5]], "relaxed_in": "r²SCAN", "starting_structure": "a calculated one from the Open Quantum Materials Database"}, "values": {"mean_charges_e": {"Nb": 1.39, "Sn": -0.67, "C": -1.89, "Se": -1.1}, "charges_of_unlike_sites_e": {"Nb1": 1.5, "Nb2": 1.28}, "mean_basin_volumes_Å3": {"Nb": 13.3, "Sn": 25.1, "C": 11.8, "Se": 21.1}}, "ground_state": {"method": "r²SCAN", "program": "our DFT code", "energy_above_hull_meV_per_atom": 32, "magnetic_order": "none"}, "run_times": {"this_property": ["Our DFT code, r²SCAN single point with Bader charges (8 atoms, 900 k-points): 33 s on 4 vCPUs (AMD EPYC)."]}}